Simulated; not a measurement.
{"formula": "CdZnO2", "space_group": "P3m1", "property": "spin–orbit splittings at the band edges", "method": {"name": "r²SCAN with spin–orbit coupling", "program": "dft", "known_error": "In our tests on 11 semiconductors with no atom heavier than tellurium, r²SCAN's split-off energies were typically 5% under the measured ones (in Carrier and Wei, arXiv:cond-mat/0403409), while its gaps are usually too narrow, and its spin splittings have had only one test against measurement (Sakano et al., arXiv:1205.3005)."}, "notes": ["The bands, and so the gap, were made self-consistent with spin–orbit coupling, with no atom moved.", "The remaining notes are on the crystal's structure and ground state.", "The gap of an oxide of Zn, Cd, In or tetravalent Sn in r²SCAN is often half the real one."], "caution": "Some of these results are doubtful; see the notes after them.", "values": {"r²SCAN_gap_without_the_coupling_eV": 0.28, "r²SCAN_gap_with_the_coupling_eV": 0.27, "valence_top_at": "A", "conduction_bottom_at": "Γ", "valence_spin_splitting_meV": 0, "valence_spin_splitting_coefficient_α_eV_Å": "under 0.05", "conduction_spin_splitting_meV": 0, "conduction_spin_splitting_coefficient_α_eV_Å": 0.07}, "structure": {"cell": {"a": 3.309, "c": 5.416}, "sites": [["Cd", "1a", 0, 0, 0], ["Zn", "1b", "1/3", "2/3", 0.4605], ["O", "1b", "1/3", "2/3", 0.8081], ["O", "1c", "2/3", "1/3", 0.3138]], "relaxed_in": "r²SCAN", "starting_structure": "a calculated one from the Alexandria database"}, "ground_state": {"method": "r²SCAN", "program": "dft", "energy_above_hull_meV_per_atom": 110, "magnetic_order": "none"}, "notes_on_the_results": {"notes": ["r²SCAN's gap with the coupling, 0.27 eV, is well under HSE06's with spin–orbit coupling, 1.25, which can make the spin splittings many times too large.", "Without the coupling, neither edge is a threefold level that lies clear of the other bands, so no split-off energy is given.", "Spins at the valence edge: the band's two branches lie within 1 meV of each other. Near A they have no splitting that is linear in k, or one with a coefficient under 0.05 eV Å. The fit gives about 0.021, which is too small to be resolved here.", "Spins at the conduction edge: the band's two branches lie within 1 meV of each other. Near Γ they part by 2αk, with a linear coefficient α of 0.07 eV Å across [0 0 1] and next to nothing along it. The spins circle round the point at right angles to k, in Rashba's pattern. Their component along any one axis makes up at most 50% of their squared length, with each direction of k weighted by its splitting squared. Rashba's pattern makes up 100% of the spins' squared length, with the same weights.", "The remaining notes are on the crystal's structure and ground state.", "Another structure of this formula, one from Alexandria in space group Pna2_1, lies 69 meV per atom below the crystal."]}, "run_times": {"this_property": ["r²SCAN+SOC single point with band energies (4 atoms, 320 k-points, with a search for the band edges over many further k-points): 19 s on 4 vCPUs (Intel Xeon)."]}}